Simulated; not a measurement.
{"formula": "CeUO4", "space_group": "R-3m", "property": "effective masses", "method": {"name": "r²SCAN+U without spin–orbit coupling or phonons, as the bare bands' conductivity masses, averaged over each edge's carriers at 300 K", "program": "The DFT code and BoltzTraP2 26.3.1"}, "notes": ["A carrier's mass is the harmonic mean over directions.", "The distance to the next band is the least at one k-point, among the states within 0.1 eV of the edge.", "The masses are averaged over magnetic domains.", "The moments are held in their order, which a real crystal may have lost at 300 K. Another order, even of nearly the same energy, can halve or double a heavy mass.", "These masses can depend strongly on the U, and with the same U two codes differed by a quarter in one of our tests. Real carriers in such a crystal may hop as small polarons, which are left out.", "In reality an actinide's 5f bands are much changed by spin–orbit coupling and by correlation, which are left out, so the figures for any edge that is made of them are only a rough guide.", "The remaining notes are on the crystal's structure and ground state.", "The ground state's moments on uranium are the spins alone, without the orbital moments that spin–orbit coupling brings. The real moments on uranium, and their order, may be quite different, or they may vanish.", "An order of f orbitals can distort a crystal far more here than it really does.", "The ground state's two gaps alone don't show whether spin–orbit coupling has inverted the bands.", "In our tests on UO₂, CeO₂ and CeF₃, the gap in r²SCAN+U was about 1 to 3 eV too narrow (against the measured gaps in Chen and Kaltsoyannis, J. Phys. Chem. C 126, 11426, 2022; Lukens et al., Chemical Science, 2023; and Itoh et al., Journal of Luminescence, 2009).", "With spin–orbit coupling a gap in r²SCAN+U is usually too narrow, unless the bands are inverted, so it needn't be nearer the real one than the gap without.", "r²SCAN+U can choose the wrong magnetic order, or give one to a crystal that really has none."], "caution": "Some of these results are doubtful; see the notes after them.", "values": {"electron_mass_mₑ": 3.0, "electron_masses_by_direction_mₑ": {"in the ab plane": 2.7, "along c": 3.9}, "electron_density_of_states_mass_mₑ": 5.0, "effective_density_of_conduction_states_at_300_K_per_cm3": 2.8e+20, "distance_to_the_next_conduction_band_of_its_spin_eV": 0.05, "hole_mass_mₑ": 5.9, "hole_masses_by_direction_mₑ": {"in the ab plane": 18, "along c": 2.5}, "hole_density_of_states_mass_mₑ": 11, "effective_density_of_valence_states_at_300_K_per_cm3": 9.1e+20, "distance_to_the_next_valence_band_of_its_spin_eV": 1.0}, "structure": {"cell": {"a": 3.92, "c": 18.588}, "sites": [["Ce", "3a", 0, 0, 0], ["U", "3b", 0, 0, 0.5], ["O", "6c", 0, 0, 0.1334], ["O", "6c", 0, 0, 0.3841]], "relaxed_in": "r²SCAN+U (U = 1 eV on Ce and 1 eV on uranium)", "starting_structure": "a calculated one from the Alexandria database"}, "ground_state": {"method": "r²SCAN+U", "program": "dft", "energy_above_hull_meV_per_atom": 0, "magnetic_order": "antiferromagnetic"}, "notes_on_the_results": {"notes": ["Spin–orbit coupling, which is left out, takes much of r²SCAN+U's gap, so the real masses may be far from these, and even several times lighter.", "The gap of these bands, 0.23 eV, is well under HSE06's, 1.58, so their edges may be other states than the real ones, or have other shapes.", "The conduction band may be cerium's 4f, which r²SCAN misplaces.", "The magnetic cell is twice as large as the crystal's primitive cell. That folds the bands, so the next band can be the same one, brought from another wavevector.", "The remaining notes are on the crystal's structure and ground state.", "An order of the f orbitals strains the crystal by up to 1.8% and shifts atoms by up to 0.02 Å, which is averaged out in the structure that is given."], "on_the_method": {"known_error": "We have no test on magnets or on bands as narrow as its holes', whose masses depend strongly on the functional and the U, and whose real carriers often hop as small polarons."}}, "run_times": {"this_property": ["r²SCAN+U single point with band energies, 5 runs (12 atoms, 256 k-points, spin-polarised): from 39 s (bands at 265 k-points) to 1.7 min (bands at 320 k-points) on 16 vCPUs, summing to 6.3 min.", "BoltzTraP2, band interpolation and Boltzmann transport (12 atoms, 8 bands, 694 irreducible k-points): 17 s on 4 vCPUs (AMD EPYC).", "Together these used 1.7 vCPU-hours."]}}